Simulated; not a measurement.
{"formula": "Y2Cr4Zn3C3", "space_group": "C2/c", "property": "orbital make-up of the electronic states", "method": {"name": "r²SCAN, with Löwdin's projections of the states", "program": "our DFT code", "known_error": "In our tests on 61 crystals, our DFT code and VASP agreed within 0.05 eV on a centre and 1 point on a share nine times in ten, but another choice of orbitals often changes a share by 10 to 60% of itself, and typically moves a centre by 0.1 eV, or by 0.3 for an early metal's d and 0.7 for a metal's p."}, "notes": ["Our DFT code projects the states on free atoms' orbitals, made orthogonal by Löwdin's method, and our own script averages over energy, so counts and shares are approximate.", "A shell's centre is the mean energy of the middle 80% of its filled states, over all its element's atoms, and its marks are the means around their 10% and 90% points. Its count includes its share of the bonds, so a formally empty shell has one too.", "In our tests against measurement (in arXiv:1505.05245 and arXiv:2007.11150), r²SCAN put the d states of Zn and Cd 1.6 to 3.2 eV too high.", "Energies are from the Fermi level, and states are counted down to −17 eV. A shell may have gaps between its marks, so its centre is a mean and needn't be a level. Weight in a distant band can pull a mark far out, and the centre too.", "Densities of states are of both spins, and are converged to about 5%, except beside narrow peaks and in dips. Those at the Fermi level are averaged over about 0.1 eV, so beside a steep edge they take in its tail.", "The rest of the states lies in shells that aren't named, such as most elements' outer s, or in no orbital, as between the atoms. Most metals' empty p shells aren't projected on, so their neighbours' counts and shares take in part of that weight.", "The d shell of Y is wide enough to take in part of the neighbours' states, so its weight in the filled states and at the Fermi level can be too high.", "The remaining notes are on the crystal's structure and ground state.", "r²SCAN puts the magnetic metals Cr, Fe and Co too low in energy beside many of their compounds, so one that has been made can seem unstable, most of all where that element is among its competing phases.", "r²SCAN can give a metal moments that are too large, or that the real one lacks, and can choose the wrong order."], "values": {"filled_shells": {"Y 4d": {"electrons_per_atom": 2.3, "centre_eV": null, "lower_mark_eV": null, "upper_mark_eV": -0.4}, "Cr 3d": {"electrons_per_atom": 5.1, "centre_eV": -2.18, "lower_mark_eV": -5.5, "upper_mark_eV": -0.4}, "Zn 3d": {"electrons_per_atom": 9.9, "centre_eV": -7.1, "lower_mark_eV": -7.5, "upper_mark_eV": -6.8}, "C 2p": {"electrons_per_atom": 3.3, "centre_eV": -3.74, "lower_mark_eV": -5.2, "upper_mark_eV": -1.6}}, "states_at_the_fermi_level_per_eV_per_atom": 0.38, "mean_states_per_eV_per_atom_in_ranges_from_the_fermi_level": {"−1.5 to 0 eV": 0.75, "−0.3 to 0 eV": 0.67, "0 to 0.3 eV": 0.33, "0 to 1.5 eV": 0.49}, "shares_at_the_fermi_level_percent": {"Cr 3d": 57, "Y 4d": 16, "C 2p": 10, "Zn 3d": 1, "the rest": 17}, "states_at_the_fermi_level_per_eV_per_atom_of_its_element": {"Y 4d": 0.37, "Cr 3d": 0.66, "Zn 3d": 0.008, "C 2p": 0.15}}, "structure": {"cell": {"a": 9.258, "b": 5.344, "c": 13.583, "beta": 103.2}, "sites": [["Y", "8f", 0.0396, 0.0789, 0.8816], ["Cr", "8f", 0.1075, 0.4047, 0.0713], ["Cr", "8f", 0.2325, 0.423, 0.4286], ["Zn", "4e", 0, 0.4238, 0.25], ["Zn", "8f", 0.248, 0.1651, 0.25], ["C", "4c", 0.25, 0.25, 0], ["C", "8f", 0.0889, 0.2675, 0.4998]], "relaxed_in": "r²SCAN", "starting_structure": "a calculated one from the Open Quantum Materials Database"}, "ground_state": {"method": "r²SCAN", "program": "our DFT code", "energy_above_hull_meV_per_atom": 14, "magnetic_order": "antiferromagnetic"}, "notes_on_the_results": {"notes": ["Part of Y 4d lies far down, among the s bands, which pull its lower mark down to −8.2 eV, and can pull its centre too, which comes out at −2.69 eV, so neither is given as a value.", "Within 1.5 eV of the Fermi level the density of states, per eV and atom and averaged over about 0.1 eV, is highest (0.92) at the lower end of that range. Within 1.5 eV of the Fermi level it is lowest (0.33) at +0.10 eV."]}, "run_times": {"this_property": ["Our DFT code, r²SCAN single point with density of states (24 atoms, 8×8×8 k-mesh, 14×14×14 k-mesh for the density of states, spin-polarised): 41 min on 16 vCPUs (Intel Xeon)."]}}